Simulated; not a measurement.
{"formula": "Cu2HgSiSe4", "space_group": "Pmn2_1", "property": "point defect", "of": {"defect": "Cu on Hg's site"}, "method": {"name": "DD-RSH-CAM supercell at one k-point, with the atoms held where r²SCAN left them after a search in PBEsol, and corrected for its size", "program": "VASP 6.6.1, with our DFT code for the band gap and the permittivities, and pydefect 0.10.1 for the correction", "known_error": "This sort of defect wasn't checked systematically, but donors' levels deeper than 0.1 eV were 0.4 eV from measured ones on average, and anion vacancies' 0.2 eV."}, "notes": ["Those differ slightly, which adds to the error of any difference between the runs, and can by itself fail a check.", "Charges from +1 to −3 were calculated, in a supercell of 48 atoms whose images lie 9.5 Å apart. There, at one mean-value k-point, away from Γ, VASP relaxed 13 defect structures with PBEsol, and then, with r²SCAN, the best at each charge that the defect held. A relaxation stops, often at its first step in the second functional, once it is predicted to gain under 4 meV more in the first or 8 meV in the second, and that gain is counted. One that runs out of steps may have up to 50 meV left. The size correction (after Kumagai and Oba) uses a static permittivity of 11.8 to 17.4 by axis, from our DFT code's perturbation theory with r²SCAN. That functional gives this crystal a direct gap of only 0.30 eV, so the permittivity is a rough one, from a coarse k-mesh that avoids the points of high symmetry.", "Where Cu has a partly filled d or f shell, its levels are less sure, since its structures and spins are r²SCAN's, and a hybrid too can misplace such a shell.", "The remaining notes are on the crystal's structure and ground state.", "The ground state's two gaps alone don't show whether spin–orbit coupling has inverted the bands.", "r²SCAN puts Cu's and Ag's filled d levels too high, so such a compound's gap is typically 0.6 to 1.1 eV too narrow, and can close."], "caution": "Some of these results are doubtful; see the notes after them.", "values": {"host_band_gap_eV": 1.45, "stable_charges": [0, -1], "transition_levels": [{"charges": "0/-1", "above_valence_band_eV": 0.58, "below_conduction_band_eV": 0.87}]}, "structure": {"cell": {"a": 8.035, "b": 6.81, "c": 6.589}, "sites": [["Cu", "4b", 0.2517, 0.1738, 0], ["Hg", "2a", 0, 0.6493, 0.002], ["Si", "2a", 0, 0.3214, 0.4939], ["Se", "2a", 0, 0.2886, 0.8426], ["Se", "2a", 0, 0.6492, 0.4066], ["Se", "4b", 0.2268, 0.1574, 0.3642]], "relaxed_in": "r²SCAN", "starting_structure": "a calculated one from the Materials Project"}, "ground_state": {"method": "r²SCAN", "program": "our DFT code", "energy_above_hull_meV_per_atom": 0, "magnetic_order": "none"}, "notes_on_the_results": {"notes": ["VASP then ran DD-RSH-CAM on two of the defect's structures and on the perfect cell, with the atoms held. Those are the states that were stable in r²SCAN or might become so, and the hybrid hasn't tested any other charge. The valence-band top is the perfect cell's highest level, moved by r²SCAN's step from its k-point to the true top, and the gap of 1.4 eV is DD-RSH-CAM's by our DFT code. These values leave out spin–orbit coupling, which narrows the ground state's gap by 0.02 eV. DD-RSH-CAM's share of exact exchange falls from 100% at short range to 10% at long range, which is the inverse of the crystal's electronic permittivity, and is half way between at 0.4 Å. In our tests DD-RSH-CAM gives Cu₂O its measured gap, but makes those of CuCl, CuBr and CuI 0.5 to 0.8 eV too wide.", "As the Fermi level rises through the gap, the defect's charge goes from 0 to −1. (0/−1) lies 0.58 eV above the valence-band top and 0.87 eV below the conduction-band bottom. No positive state was found to be stable in the gap.", "Counting from the valence-band top, the study from r²SCAN's energies, in HSE06's gap of 1.0 eV, has (0/−1) at 0.56 eV. That puts (0/−1) 0.48 eV below HSE06's conduction-band bottom. Not all of that study's levels are settled.", "At a charge of −1, it has 4 Se at 2.44 to 2.52 Å, where Hg had 4 Se at 2.67 to 2.72 Å. At a charge of 0, with one unpaired electron and 88% of the atoms' spin on one Cu, it has 4 Se at 2.43 to 2.51 Å, where Hg had 4 Se at 2.67 to 2.72 Å.", "Places off the site weren't searched at a charge of −1, and so small an ion may lie lower at one. Only the nearest neighbours are listed, so longer bonds may be left out."]}, "run_times": {"this_property": ["Our DFT code, r²SCAN DFPT permittivity and Born charges with their ground state (16 atoms, 120 k-points, further k-points of its own for the field's response): 2.0 min on 16 vCPUs (AMD EPYC).", "Our DFT code, RPA@r²SCAN dielectric matrix at one q-point with its ground state (16 atoms, 2 k-points, 1,504 empty bands, 150 eV screening cutoff): 35 s on 16 vCPUs (AMD EPYC).", "Our DFT code, DD-RSH-CAM single point (16 atoms, 54 k-points): 5.5 min on 16 vCPUs (AMD EPYC).", "Our DFT code, DD-RSH-CAM's screened stand-in single point with band energies (16 atoms, 54 k-points, bands at 1 k-point): 3.6 min on 16 vCPUs (AMD EPYC).", "Our DFT code, HSE06 single point with band energies (16 atoms, 54 k-points, bands at 1 k-point): 3.5 min on 16 vCPUs (AMD EPYC).", "Our DFT code, r²SCAN single point with band energies (16 atoms, 54 k-points, bands at 4 k-points): 27 s on 4 vCPUs (AMD EPYC).", "Our DFT code, r²SCAN DFPT permittivity and Born charges with their ground state (16 atoms, 36 k-points): 6.0 min on 16 vCPUs (AMD EPYC).", "Our DFT code, r²SCAN DFPT Γ-point phonons with their ground state (16 atoms, 36 k-points): 62 min on 16 vCPUs (AMD EPYC).", "pydefect, finite-size charge corrections, 16 runs: 2 s each on 4 vCPUs, summing to 32 s.", "Its runs, timed or not, include those on the perfect crystal, and the semilocal search for the defect's structures."]}}